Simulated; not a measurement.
{"material": "amorphous Sn₀.₆Al₀.₄O₁.₈ on 4H-SiC", "family": "amorphous insulators on GaN and silicon carbide", "design": {"channel": "4H-SiC", "host": "Sn", "guest": "Al", "share": 0.4, "nitrogen": 0}, "what": "one cell of amorphous Sn₀.₆Al₀.₄O₁.₈", "formula": "Al16Sn24O72", "method": "Quenched from the melt with the learned potential PET-MAD, which also gave the vibrations, and relaxed with its cell in r²SCAN (our DFT code). The gap with vibrations is from one snapshot, so its difference from the gap at rest is noisy. A gap is at Γ. It passes over one filled level for every 20 anions, and up to as many empty ones that are spread over fewer than ten atoms. The optical permittivity is from r²SCAN in VASP.", "check_against_measurements": {"summary": "Barriers for holes were compared with 18 photoemission values from three groups, mostly of simple oxides on GaN. A change of insulator within one group's values was 0.63 eV off, against 1.03 eV for predicting no change, but among the metal oxides alone it was hardly better than predicting no change. Barriers for electrons failed the same check (1.6 eV off, no better than no change), and oxynitrides, the interface's own dipole and the other properties are unchecked.", "properties": {"barrier for holes": {"bar": "missed, with an error in a change of 0.63 eV, where 0.5 was allowed and predicting no change gives 1.03", "least_change_taken_as_resolved": "0.65 eV"}}, "failed": {"barrier for electrons": "an error in a change of 1.63 eV, against a bar of 0.50 and 1.60 for predicting no change"}}, "known_limit": "Against 12 measured cases on GaN and SiC, ten of this method's conduction edges were within about 0.8 eV, as often high as low. MgO's was about 3 eV too low, and that of an oxide of Al and Ti 1.5 eV too high. So a change in the barrier for electrons between insulators was no better than predicting none.", "caveats": ["By our own rule, a cell is partly crystallised if its cations' strongest Bragg peak is over half a perfect crystal's. Glassy ones have 0.15 to 0.4 of it, and some lie between.", "The hybrid's gaps of these glasses can miss those of real films by about 2 eV either way. Silica's is 9.9 eV against a measured 8.9 (Afanas'ev and Stesmans, 2000), and MgO's barriers on GaN are 2.3 eV for holes and 0.1 for electrons, against a measured 1.2 and 2.8 (Supardan and colleagues, 2019)."], "quench_ps": 14.7, "partly_crystallised": false, "density_g_cm3": 4.678, "optical_permittivity_zz": 3.282, "gap_ev": {"r2scan": 2.084, "hse06": 3.17, "dielectric_dependent_pbe0": 4.451, "dielectric_dependent_pbe0_with_vibrations": 4.188}, "cations": {"Al": {"anions_around": 4.375, "median_bond_angstrom": 1.795}, "Sn": {"anions_around": 5.583, "median_bond_angstrom": 2.05}}, "largest_force_left_ev_angstrom": 0.048, "structure_from_learned_potential": {"lattice_angstrom": [[11.653, 0.0, 0.0], [0.0, 11.653, 0.0], [0.0, 0.0, 11.653]], "sites_fractional": [["O", 0.9808, 0.306, 0.4216], ["O", 0.876, 0.4312, 0.2285], ["O", 0.1358, 0.9731, 0.5899], ["Sn", 0.7531, 0.7171, 0.385], ["Al", 0.3723, 0.6541, 0.2465], ["O", 0.1595, 0.415, 0.9616], ["O", 0.721, 0.709, 0.562], ["Sn", 0.0691, 0.8015, 0.6103], ["Al", 0.0524, 0.0889, 0.6477], ["O", 0.2506, 0.9263, 0.9699], ["Al", 0.2678, 0.893, 0.2542], ["O", 0.8755, 0.8479, 0.1842], ["O", 0.2004, 0.0631, 0.8005], ["Al", 0.3803, 0.2482, 0.463], ["Al", 0.4602, 0.8806, 0.7249], ["Al", 0.8875, 0.5782, 0.1914], ["Sn", 0.8437, 0.2907, 0.5713], ["O", 0.6057, 0.3264, 0.8021], ["Sn", 0.1166, 0.3405, 0.5479], ["O", 0.7156, 0.9906, 0.6627], ["O", 0.0733, 0.7927, 0.438], ["O", 0.1229, 0.9217, 0.2225], ["Sn", 0.4251, 0.1659, 0.1881], ["Sn", 0.625, 0.6734, 0.1068], ["O", 0.3276, 0.78, 0.175], ["O", 0.6738, 0.5716, 0.4068], ["O", 0.7856, 0.2332, 0.2094], ["Al", 0.9902, 0.1386, 0.3908], ["O", 0.2306, 0.2808, 0.4335], ["O", 0.3142, 0.2535, 0.8298], ["O", 0.8197, 0.8666, 0.4051], ["O", 0.7203, 0.3313, 0.0275], ["O", 0.408, 0.4997, 0.8023], ["O", 0.7553, 0.1613, 0.9213], ["O", 0.386, 0.7706, 0.8193], ["Sn", 0.757, 0.9568, 0.2647], ["Sn", 0.9843, 0.8626, 0.3179], ["O", 0.9498, 0.1399, 0.5457], ["O", 0.147, 0.1267, 0.034], ["O", 0.3375, 0.1015, 0.522], ["O", 0.1213, 0.8053, 0.7731], ["Al", 0.166, 0.5733, 0.5813], ["O", 0.2419, 0.6351, 0.9791], ["O", 0.0295, 0.6178, 0.6357], ["O", 0.8288, 0.4617, 0.858], ["O", 0.4258, 0.1438, 0.0196], ["Sn", 0.3256, 0.1436, 0.6895], ["Sn", 0.2394, 0.4051, 0.3094], ["O", 0.9794, 0.0543, 0.7759], ["O", 0.7992, 0.9133, 0.8566], ["Sn", 0.328, 0.7785, 0.9878], ["O", 0.6603, 0.7825, 0.2436], ["O", 0.4305, 0.8377, 0.5887], ["O", 0.0196, 0.1989, 0.2413], ["O", 0.1554, 0.2039, 0.6437], ["Al", 0.773, 0.6003, 0.9113], ["Al", 0.3457, 0.7675, 0.4936], ["O", 0.7694, 0.7263, 0.007], ["Al", 0.6658, 0.5635, 0.5686], ["O", 0.8207, 0.6677, 0.781], ["O", 0.4963, 0.7407, 0.0083], ["Sn", 0.5152, 0.4063, 0.6928], ["O", 0.3181, 0.0304, 0.2157], ["O", 0.3958, 0.6637, 0.3935], ["O", 0.5522, 0.4608, 0.5326], ["O", 0.1345, 0.0807, 0.3826], ["O", 0.4231, 0.0239, 0.7642], ["O", 0.9159, 0.0272, 0.3209], ["O", 0.7423, 0.5509, 0.1394], ["O", 0.6485, 0.0406, 0.3546], ["Sn", 0.2616, 0.4177, 0.8314], ["Sn", 0.5212, 0.6603, 0.8335], ["Sn", 0.2874, 0.1041, 0.9431], ["Sn", 0.0931, 0.9408, 0.864], ["O", 0.9796, 0.3788, 0.6466], ["O", 0.3931, 0.4032, 0.3826], ["Al", 0.7389, 0.3163, 0.8711], ["Sn", 0.1443, 0.5371, 0.0811], ["O", 0.2688, 0.5485, 0.2101], ["Al", 0.7208, 0.1723, 0.0741], ["O", 0.9915, 0.6031, 0.0866], ["Al", 0.9806, 0.3386, 0.2678], ["O", 0.6253, 0.5778, 0.9428], ["O", 0.5952, 0.8058, 0.7652], ["O", 0.4748, 0.1986, 0.3545], ["Al", 0.7408, 0.3896, 0.1662], ["Sn", 0.6537, 0.2076, 0.3269], ["O", 0.1532, 0.4878, 0.4565], ["Sn", 0.8452, 0.8828, 0.0171], ["O", 0.8092, 0.2426, 0.7331], ["O", 0.2296, 0.706, 0.5737], ["O", 0.6233, 0.3767, 0.2681], ["O", 0.5909, 0.1661, 0.1609], ["O", 0.5953, 0.5679, 0.7078], ["O", 0.2907, 0.884, 0.4035], ["O", 0.204, 0.4526, 0.6722], ["Sn", 0.8018, 0.0727, 0.7814], ["O", 0.8986, 0.6625, 0.3137], ["O", 0.7846, 0.4686, 0.5972], ["O", 0.4121, 0.2847, 0.6133], ["Sn", 0.5335, 0.4919, 0.3573], ["Sn", 0.1559, 0.1083, 0.2016], ["Al", 0.2295, 0.0063, 0.4738], ["O", 0.7533, 0.0136, 0.0969], ["O", 0.9144, 0.8575, 0.6369], ["O", 0.0094, 0.906, 0.0012], ["Sn", 0.7596, 0.8243, 0.6954], ["O", 0.2766, 0.2566, 0.2085], ["O", 0.7129, 0.2623, 0.4757], ["O", 0.0976, 0.4196, 0.215], ["O", 0.5043, 0.5884, 0.2082], ["Sn", 0.9004, 0.5286, 0.7071]]}, "structure_after_r2scan": {"lattice_angstrom": [[11.982, 0.08, 0.162], [0.08, 11.548, -0.211], [0.162, -0.211, 11.377]], "sites_fractional": [["O", 0.9823, 0.307, 0.4186], ["O", 0.8818, 0.4298, 0.2217], ["O", 0.1317, 0.9766, 0.5879], ["Sn", 0.7422, 0.7262, 0.384], ["Al", 0.3695, 0.6445, 0.2398], ["O", 0.1541, 0.4062, 0.9577], ["O", 0.7237, 0.7092, 0.5646], ["Sn", 0.0652, 0.8081, 0.6161], ["Al", 0.0574, 0.0978, 0.6543], ["O", 0.2513, 0.9133, 0.9684], ["Al", 0.2597, 0.884, 0.2528], ["O", 0.8719, 0.846, 0.1864], ["O", 0.2044, 0.0604, 0.7937], ["Al", 0.3769, 0.2498, 0.4626], ["Al", 0.4609, 0.8776, 0.7247], ["Al", 0.8873, 0.5798, 0.1935], ["Sn", 0.849, 0.2936, 0.5682], ["O", 0.6113, 0.3271, 0.8008], ["Sn", 0.117, 0.3446, 0.5505], ["O", 0.7166, 0.9946, 0.6635], ["O", 0.0698, 0.7899, 0.4381], ["O", 0.1197, 0.913, 0.2219], ["Sn", 0.4265, 0.1511, 0.1878], ["Sn", 0.6232, 0.6727, 0.1096], ["O", 0.3191, 0.7671, 0.171], ["O", 0.6546, 0.5872, 0.4074], ["O", 0.7807, 0.2341, 0.2106], ["Al", 0.9965, 0.1401, 0.3896], ["O", 0.232, 0.2798, 0.4339], ["O", 0.3226, 0.2529, 0.8367], ["O", 0.811, 0.8745, 0.4101], ["O", 0.7226, 0.338, 0.0282], ["O", 0.4117, 0.4965, 0.8037], ["O", 0.7528, 0.162, 0.9188], ["O", 0.3891, 0.763, 0.8128], ["Sn", 0.7651, 0.9697, 0.271], ["Sn", 0.9779, 0.8555, 0.3213], ["O", 0.9598, 0.146, 0.5494], ["O", 0.1612, 0.1092, 0.0188], ["O", 0.3324, 0.0999, 0.5192], ["O", 0.1053, 0.8191, 0.7843], ["Al", 0.1673, 0.5778, 0.5868], ["O", 0.2433, 0.6172, 0.9706], ["O", 0.0317, 0.623, 0.6408], ["O", 0.8292, 0.4663, 0.8542], ["O", 0.4374, 0.1009, 0.0212], ["Sn", 0.3217, 0.1483, 0.6884], ["Sn", 0.2414, 0.3988, 0.3064], ["O", 0.9824, 0.0665, 0.7836], ["O", 0.8032, 0.9154, 0.8548], ["Sn", 0.3243, 0.7638, 0.9819], ["O", 0.6533, 0.7862, 0.245], ["O", 0.4335, 0.8354, 0.5841], ["O", 0.0225, 0.1928, 0.2318], ["O", 0.1566, 0.2127, 0.6501], ["Al", 0.7707, 0.6033, 0.9088], ["Al", 0.3424, 0.7664, 0.495], ["O", 0.7654, 0.7299, 0.0078], ["Al", 0.6685, 0.5619, 0.5653], ["O", 0.8174, 0.6728, 0.7792], ["O", 0.4907, 0.7362, 0.0093], ["Sn", 0.5198, 0.4019, 0.693], ["O", 0.3147, 0.0205, 0.2178], ["O", 0.3927, 0.6545, 0.3917], ["O", 0.5593, 0.4517, 0.5298], ["O", 0.137, 0.0837, 0.3786], ["O", 0.4154, 0.0234, 0.7709], ["O", 0.9199, 0.027, 0.3273], ["O", 0.7451, 0.5558, 0.147], ["O", 0.6427, 0.0479, 0.3506], ["Sn", 0.267, 0.4211, 0.8351], ["Sn", 0.5284, 0.6638, 0.8359], ["Sn", 0.3094, 0.0804, 0.9293], ["Sn", 0.0927, 0.9614, 0.8818], ["O", 0.9796, 0.3835, 0.6479], ["O", 0.3901, 0.4026, 0.382], ["Al", 0.741, 0.3189, 0.8694], ["Sn", 0.1425, 0.5299, 0.0825], ["O", 0.2711, 0.5377, 0.2034], ["Al", 0.7179, 0.1761, 0.0728], ["O", 0.9989, 0.6089, 0.0971], ["Al", 0.9835, 0.336, 0.2621], ["O", 0.6286, 0.5782, 0.9443], ["O", 0.5942, 0.8113, 0.7674], ["O", 0.4723, 0.195, 0.3547], ["Al", 0.7441, 0.3936, 0.1711], ["Sn", 0.6471, 0.2163, 0.3285], ["O", 0.1543, 0.4891, 0.4574], ["Sn", 0.842, 0.8849, 0.0175], ["O", 0.8144, 0.2463, 0.7322], ["O", 0.2272, 0.7115, 0.5776], ["O", 0.6276, 0.3855, 0.2777], ["O", 0.5859, 0.1807, 0.156], ["O", 0.5981, 0.5658, 0.7072], ["O", 0.2852, 0.8779, 0.4041], ["O", 0.2045, 0.4577, 0.6768], ["Sn", 0.8108, 0.0744, 0.7769], ["O", 0.8899, 0.6652, 0.3222], ["O", 0.7916, 0.4733, 0.5864], ["O", 0.4126, 0.2844, 0.6134], ["Sn", 0.5226, 0.4995, 0.3607], ["Sn", 0.1582, 0.0991, 0.1923], ["Al", 0.2249, 0.0072, 0.4708], ["O", 0.7517, 0.0171, 0.1001], ["O", 0.9114, 0.8616, 0.6335], ["O", 0.9954, 0.936, 0.014], ["Sn", 0.7597, 0.8284, 0.6952], ["O", 0.2814, 0.2479, 0.1996], ["O", 0.7218, 0.2538, 0.4778], ["O", 0.1014, 0.4134, 0.2155], ["O", 0.5018, 0.583, 0.201], ["Sn", 0.9011, 0.5352, 0.7022]]}, "run_times": ["r²SCAN and HSE06 on the channel's crystal in our DFT code (8 atoms): 8 s on 16 vCPUs (Intel Xeon).", "melt, quench and vibrations of the glass with PET-MAD, 6 runs (112 atoms): 1,920 to 2,768 s each on 4 vCPUs (AMD EPYC).", "r²SCAN relaxation of the glass in our DFT code, 6 runs (112 atoms): 139 to 294 s each on 16 vCPUs (AMD EPYC, Intel Xeon).", "levels of the glass in our DFT code, once with HSE06 and twice with dielectric-dependent PBE0, 6 runs (112 atoms): 239 to 422 s each on 16 vCPUs (AMD EPYC, Intel Xeon).", "melt and quench of the insulator on the channel with PET-MAD, 10 runs (292 atoms): 765 to 1,965 s each on 16 vCPUs (AMD EPYC, Intel Xeon).", "r²SCAN relaxation of the stack in our DFT code, 10 runs (388 atoms): 215 to 1,196 s each on 16 vCPUs (AMD EPYC, Intel Xeon)."]}